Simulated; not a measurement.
{"formula": "Y5ZnAl4", "space_group": "P4/mmm", "property": "optical response and colour of a metal", "method": {"name": "r²SCAN", "program": "dft", "known_error": "In our tests on 21 metals, its reflectance near 633 nm missed the measured one by 4 percentage points in the median, but by 19 to 28 in copper, TiN and AuAl₂, and in an earlier test by 38 in VN."}, "notes": ["The spectrum is that of independent particles, without local fields or spin–orbit coupling. The free electrons' damping isn't calculated, but taken as 0.1 eV. The transitions between bands are smeared by 0.1 eV, and their lifetimes, which would smooth peaks and dips, are left out.", "A reflectance is a flat surface's at normal incidence, and the colour is that of its mirror reflection in daylight. They and ε are means over polarisations. The film is free-standing and has that mean ε, and the sunlight is AM1.5G. The sphere is far smaller than the wavelength, and a value for a range is a mean over photon energy.", "The lowest plasmon is taken as the first energy at which ε₁ rises through zero with an ε₂ under 2, or under 5 if that zero is sharp. The strongest peak of energy loss can lie far higher. Over 8 eV ε₁ often grazes zero, so the plasmon can be many eV wide, and another zero could have counted. Its energy hasn't been tested against measurement."], "structure": {"cell": {"a": 3.586, "c": 18.076}, "sites": [["Y", "1a", 0, 0, 0], ["Y", "2g", 0, 0, 0.2008], ["Y", "2g", 0, 0, 0.403], ["Zn", "1d", 0.5, 0.5, 0.5], ["Al", "2h", 0.5, 0.5, 0.1002], ["Al", "2h", 0.5, 0.5, 0.3025]], "relaxed_in": "r²SCAN", "starting_structure": "a calculated one from the Alexandria database"}, "values": {"unscreened_plasma_energy_of_free_electrons_eV": 3.27, "least_unscreened_plasma_energy_over_polarisations_eV": 2.53, "polarisation_of_plasmon_and_onset": "across c", "lowest_plasmon_eV": 13.45, "interband_onset_eV": null, "reflectance_percent": {"450 nm": 57, "550 nm": 60, "633 nm": 62, "650 nm": 61}, "permittivity_at_633_nm": {"ε1": -1.2, "ε2": 32}, "interband_ε2": {"0.5 eV": 16, "0.75 eV": 8.9, "1 eV": 15, "1.25 eV": 26, "1.5 eV": 38, "2 eV": 31, "3 eV": 16, "5 eV": 4.2}, "plasmonic_quality_−ε1/ε2_at_633_nm": 0.04, "colour_CIELAB": {"L*": 82, "a*": 1, "b*": 2, "C*": 2}, "sunlight_absorbed_by_an_opaque_piece_percent": 43, "daylight_through_a_10_nm_film_percent": 17, "width_of_hyperbolic_range_eV": 0.0, "absorption_of_a_small_sphere_in_water_um2_per_um3": {"400 to 700 nm": 13, "700 to 1350 nm": 2.9}, "mean_interband_ε2_from_800_to_2500_nm": 20}, "ground_state": {"method": "r²SCAN", "program": "dft", "energy_above_hull_meV_per_atom": 26, "magnetic_order": "none"}, "notes_on_the_results": {"notes": ["The free electrons' plasma energy is 3.27 eV (3.6 across c and 2.5 along c). The plasmon is given for light polarised across c, where the crystal conducts best. That polarisation's ε₁ first rises through zero at 0.67 eV, but with an ε₂ of 12 that is too damped to count as a plasmon. The lowest zero that is sharp, or has little loss, is the plasmon at 13.45 eV.", "Up to 8 eV, the mean ε₂ of the transitions between bands has local peaks of 38 at 1.5 eV and 6.1 at 6.6 eV. For light polarised across c, the ε₂ of the transitions between bands is already over 1 at 0.3 eV, the lowest energy that is looked at, so no onset is given. A clear window, in which it stays under 1 just above the plasmon, is looked for only where the plasmon lies under 5 eV.", "The absorption of a small sphere of it in water has no strong, clear peak between 0.5 and 5 eV, but rises to 127 μm² per μm³ by 5 eV. The sphere's plasmon needs ε₁ near −3.5 and a small ε₂."]}, "run_times": {"this_property": ["r²SCAN single point with independent-particle optics (10 atoms, 288 k-points, 134 bands, k·p interpolation between the k-points): 1.7 min on 4 vCPUs (AMD EPYC)."]}}